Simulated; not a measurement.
{"formula": "MgAl2Te2Se2", "space_group": "P1", "property": "electric field gradients and quadrupole couplings", "method": {"name": "r²SCAN+rVV10", "program": "dft", "known_error": "In our tests on 74 crystals, 83 quadrupole couplings of various elements lay typically 10% from the measured ones, and within 25% four times in five, though small ones can be far off."}, "notes": ["The gradients are for atoms at rest. Vzz is the tensor's principal value of largest size. A coupling is the size of eQVzz/h, for the isotope's tabulated quadrupole moment Q (Stone, IAEA, INDC(NDS)-0833, 2021). A site's number counts its element's sites in the structure's order.", "Spin–orbit coupling is left out, which can move the gradients at and beside Te. In our tests it moved some heavy elements' by next to nothing, and Bi's in Bi₂Se₃ by over half.", "The remaining notes are on the crystal's structure and ground state.", "The gap in r²SCAN+rVV10 is typically 20 to 30% too narrow, by our tests."], "caution": "Some of these results are doubtful; see the notes after them.", "structure": {"cell": {"a": 5.94, "b": 6.008, "c": 6.936, "alpha": 114.33, "beta": 114.49, "gamma": 90.23}, "sites": [["Mg", "1a", 0, 0, 0], ["Al", "1a", 0.2729, 0.7729, 0.4965], ["Al", "1a", 0.4985, 0.5416, 0.9941], ["Te", "1a", 0.1174, 0.1567, 0.7205], ["Te", "1a", 0.8696, 0.4176, 0.2728], ["Se", "1a", 0.3982, 0.8901, 0.2565], ["Se", "1a", 0.6092, 0.6337, 0.7338]], "relaxed_in": "r²SCAN+rVV10", "starting_structure": "a calculated one from the Open Quantum Materials Database"}, "values": {"sites": {"Mg": {"Vzz_1e21_V_per_m2": 0.54, "asymmetry": 0.33, "isotope": "25Mg", "quadrupole_coupling_size_MHz": 2.59, "highest_NQR_line_MHz": 0.76}, "Al1": {"Vzz_1e21_V_per_m2": 0.32, "asymmetry": 0.62, "Vzz_axis": "at 74° to its shortest bond (to Se)", "isotope": "27Al", "quadrupole_coupling_size_MHz": 1.14, "highest_NQR_line_MHz": 0.32}, "Al2": {"Vzz_1e21_V_per_m2": -0.161, "asymmetry": 0.34, "Vzz_axis": "at 33° to its shortest bond (to Se)", "isotope": "27Al", "quadrupole_coupling_size_MHz": 0.571, "highest_NQR_line_MHz": 0.168}, "Te1": {"Vzz_1e21_V_per_m2": -23.8, "asymmetry": 0.76}, "Te2": {"Vzz_1e21_V_per_m2": -25.0, "asymmetry": 0.68}, "Se1": {"Vzz_1e21_V_per_m2": -14.3, "asymmetry": 0.83}, "Se2": {"Vzz_1e21_V_per_m2": -15.0, "asymmetry": 0.82}}}, "ground_state": {"method": "r²SCAN+rVV10", "program": "dft", "energy_above_hull_meV_per_atom": 15, "magnetic_order": "none"}, "notes_on_the_results": {"notes": ["By Löwdin's projections, Al1's p orbital along the axis of Vzz holds 0.61 electrons, and the two across it 0.58 each on average; Al2's p orbital along the axis of Vzz holds 0.55 electrons, and the two across it 0.60 each on average. These counts move charge from anions to cations, so they compare only between sites with like neighbours, and to about 0.03 electron. In our tests an imbalance of under 0.2 electron followed the gradient poorly.", "Where the asymmetry is near 1, Vzz's sign and axis say little."]}, "run_times": {"this_property": ["r²SCAN+rVV10 single point with electric field gradients (7 atoms, 216 k-points): 13 s on 16 vCPUs (AMD EPYC).", "r²SCAN+rVV10 single point (7 atoms, 216 k-points): 16 s on 16 vCPUs (AMD EPYC).", "Together these used 7.7 vCPU-minutes."]}}